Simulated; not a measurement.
{"step": "SiClI* → SiI* + Cl*", "face": "tetragonal MoSi₂(110)", "about": "Part of a network of reactions for the thermal atomic layer deposition of MoSi2 on itself. The slab was cut from the crystal at rev-vdW-DF2's lattice (a = 3.215, c = 7.867 Å), and is 6.8 Å thick, with its lowest 50% of atoms held and Mo and Si outermost. In rev-vdW-DF2 its surface energy is 8% above that of the lowest face that was tried, (112), at chemical potentials midway between those of the film's equilibria with its two neighbouring solids. In rev-vdW-DF2's tests of this slab with Cl, CO and an adatom, a finer k-mesh than the energies' moved an energy of adsorption by up to 0.005 eV (0.2%), a wider cell (where the site was the same) by 0.007 eV (0.3%), and more held layers by 0.04 eV (2.1%), where the percentages are of those energies' mean size. The film is taken to be this form of the crystal, though it may grow in another, or be amorphous.", "method": "Plane-wave PAW DFT in our DFT code. rev-vdW-DF2 made the structures and vibrations, from starts that learned potentials proposed, and r²SCAN+rVV10, optB88-vdW and RPBE are single points on those structures. optB88-vdW is close kin to rev-vdW-DF2, so their agreement shows little, and RPBE has no dispersion, so it binds large fragments too weakly. A star marks what is adsorbed. Each fragment is alone in its cell on a clean face, where a film that grows is crowded and rough. Energies are electronic, with no zero-point energy unless they say so. The slab is Mo28Si56, with its lowest 42 atoms held, in a cell of 1.25 nm² by 22.5 Å, with a dipole correction. Its k-mesh is 2×2 shifted for structures and 3×3 for energies, which are extrapolated from a Gaussian smearing of 0.2 eV. Each energy had a search for lower electronic states. rev-vdW-DF2's also tested for a magnet, and the other methods have spin only where it found one. Wavenumbers are with the slab held still, so by the reduced mass the stretch of a bond to one of its atoms is too low, by up to about half where that atom is much the lighter. Reactants and products are each at their lowest found, and apart, from runs that aren't among those timed here. Atoms count as bonded within 1.22 times the sum of their covalent radii plus 0.1 Å, and hollows of different stacking aren't told apart.", "search": "The learned potential PET-MAD began 18 scans and 40 guesses with the bonds half made, and refined the lowest, which it also tried at 24 other places. Another learned potential climbed from 32 copies of the lowest tops. DFT tried 2 of the lowest paths, and a lower one may exist. Moves between sites and conformers are taken to be faster than the step. One calculator jumped between all these structures, which is the likely cause of any warning on its trajectory's energy.", "known_errors": ["Against 15 barriers of small molecules on Ru, Rh, Ir and NiAl, derived from measurements (three are those of functionals that match molecular beams, one of them RPBE), the mean absolute error was 0.41 eV (46% of the mean size) in rev-vdW-DF2, 0.50 (55%) in r²SCAN+rVV10, 0.35 (39%) in optB88-vdW and 0.16 (18%) in RPBE. On average rev-vdW-DF2 put the 7 from the gas 0.56 eV (77%) too low, the 5 splittings on the surface 0.29 eV (31%) too low and the 3 recombinations 0.28 eV (22%) too high. In rev-vdW-DF2, 29 differences between them of over 0.2 eV (0.87 on average) were 58% off, and 86% had the right sign. So rev-vdW-DF2 missed our pass mark (0.2 eV and 25%, with differences under 50% off and 85% right in sign). RPBE met it. Trends between faces are barely tested. No measured case had a halogen, a precursor or a large ligand, or was on Mo or a silicide.", "A random 162 steps were searched again on PET-MAD alone, about three times as hard and from another seed. In rev-vdW-DF2 its top was over 0.1 eV lower (about 14% of a typical barrier) in 24, and that much higher in 11. Only 10 of the lower ones were converged saddles that lead to the products, and those were at most 0.5 eV lower.", "As a test of the program alone, VASP made r²SCAN+rVV10 single points on the same structures for 1099 steps of smaller fragments without spin. Its barriers differed from our DFT code's by a mean 0.004 eV (0.6% of their mean size), and by at most 0.03."], "outcome": "The top is a saddle that was converged on DFT's forces, with a negative curvature along its mode. DFT relaxations from its two sides gave the structures before and after it. Those could stop at 0.05 eV/Å, so either may be a shelf and no true minimum.", "top_above_the_reactants_eV": {"r²SCAN+rVV10": 0.4, "optB88-vdW": 0.43, "RPBE": 0.34}, "reaction_energy_eV": {"rev-vdW-DF2": -0.14, "r²SCAN+rVV10": -0.25, "optB88-vdW": -0.15, "RPBE": -0.22, "range": "0.11 eV, 58% of their mean size (0.11 eV without RPBE)", "signs": "agree"}, "rates": {"about": "By transition-state theory, at kT/h over the highest in free energy of the top and the two sides, with no tunnelling, diffusion or count of equivalent paths. Where two fragments meet, a constant is per site, and is to be multiplied by both coverages. The adsorbate's atoms vibrate harmonically on a rigid slab, with imaginary modes and those under 50 cm⁻¹ raised to that, which understates the entropy of what is loosely bound.", "°C": [200, 300, 400], "forward": {"rev-vdW-DF2_zero_point_change_to_the_top_eV": -0.01, "rev-vdW-DF2_prefactor_over_the_top_at_300_°C_per_s": "3.8e+12", "log10_rate_constant_per_s": {"rev-vdW-DF2": [7.8, 8.6, 9.2], "r²SCAN+rVV10": [8.3, 9.1, 9.6], "optB88-vdW": [8.1, 8.9, 9.4], "RPBE": [9.0, 9.6, 10.1], "range": [1.2, 1.0, 0.9], "range_without_RPBE": [0.5, 0.5, 0.4]}}, "backward": {"rev-vdW-DF2_zero_point_change_to_the_top_eV": -0.01, "rev-vdW-DF2_prefactor_over_the_top_at_300_°C_per_s": "2.2e+12", "log10_rate_constant_per_s": {"rev-vdW-DF2": [6.0, 7.1, 7.9], "r²SCAN+rVV10": [5.4, 6.6, 7.5], "optB88-vdW": [6.2, 7.3, 8.0], "RPBE": [6.4, 7.5, 8.2], "range": [1.0, 0.9, 0.7], "range_without_RPBE": [0.8, 0.7, 0.5]}}}, "in_rev-vdW-DF2": {"apart": {"SiClI*": "Cl to 1 Mo; Si to 1 Mo and 2 Si; I to 1 Mo", "Cl*": "Cl to 1 Mo", "SiI*": "Si to 2 Mo and 2 Si; I to 1 Mo"}, "along_the_path": {"before": {"eV_against_the_top_on_the_structures_mesh": -0.47, "parting_Cl1–Si2_Å": 2.41, "bonded": "Cl to 1 Mo; Si to 1 Mo and 2 Si; I to 1 Mo"}, "top": {"eV_against_the_top_on_the_structures_mesh": 0.0, "parting_Cl1–Si2_Å": 4.33, "bonded": "Cl to 1 Si; Si to 2 Mo and 2 Si; I to 1 Mo"}, "after": {"eV_against_the_top_on_the_structures_mesh": -0.59, "parting_Cl1–Si2_Å": 6.0, "bonded": "Cl to 1 Mo; Si to 2 Mo and 2 Si; I to 1 Mo"}}, "at_the_top": {"bonds_to_the_slab_Å": {"Cl1–Si(s)": [2.22], "Si2–Si(s)": [2.32, 2.33], "Si2–Mo(s)": [3.01, 3.02], "I3–Mo(s)": [2.83]}, "own_bonds_Å": {"Si2–I3": 2.82}, "bader_charge_e": -0.87, "bader_charges_e": {"Cl1": -0.7, "Si2": 0.17, "I3": -0.34}, "work_function_eV": {"clean": 4.45, "with_it": 4.92}, "d_band_centre_of_the_bonded_atoms_when_clean_eV": -0.11, "largest_move_of_a_slab_atom_Å": 0.19, "wavenumbers_cm-1": "51i 25 44 70 108 159 244 249 309", "structure_Å": "Cl1 0.00 0.00 2.37; Si2 0.40 -4.29 1.91; I3 -0.11 -6.91 2.80; Si(s) -0.01 0.41 0.19; Si(s) 1.79 -4.56 0.06; Si(s) -0.98 -4.02 0.06; Mo(s) -0.03 -6.56 -0.01; Mo(s) 0.83 -2.05 -0.08"}}, "run_times": ["a search for a fragment's poses with the learned potential PET-MAD (87 atoms): 354 s on 16 vCPUs (AMD EPYC).", "a search for a step's saddles with the learned potential PET-MAD (87 atoms): 1,211 s on 16 vCPUs (AMD EPYC).", "rev-vdW-DF2 search for a saddle and its ends in our DFT code, with the learned potential PET-MAD choosing the steps, 2 runs (87 atoms): 763 to 901 s each on 16 vCPUs (Intel Xeon).", "rev-vdW-DF2 relaxation of a slab in our DFT code (84 atoms): 23 s on 16 vCPUs (AMD EPYC).", "rev-vdW-DF2 single point on a slab in our DFT code, with a search for lower electronic states, 3 runs (84 to 87 atoms): 35 to 324 s each on 16 vCPUs (AMD EPYC, Intel Xeon).", "r²SCAN+rVV10 single point on a slab in our DFT code, with a search for lower electronic states, 2 runs (84 to 87 atoms): 87 to 251 s each on 16 vCPUs (AMD EPYC, Intel Xeon).", "optB88-vdW single point on a slab in our DFT code, with a search for lower electronic states, 2 runs (84 to 87 atoms): 45 to 63 s each on 16 vCPUs (Intel Xeon).", "RPBE single point on a slab in our DFT code, with a search for lower electronic states, 2 runs (84 to 87 atoms): 59 to 101 s each on 16 vCPUs (Intel Xeon).", "searches for saddles and their ends with a learned potential, and not DFT (87 atoms): 15 s on one shared H100.", "rev-vdW-DF2 force constants of an adsorbate by finite differences in our DFT code (87 atoms): 246 s on 16 vCPUs (AMD EPYC)."]}